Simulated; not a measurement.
{"material": "amorphous Si₀.₉Hf₀.₁O₂ on monolayer MoTe₂", "family": "amorphous insulators on monolayer channels", "design": {"channel": "MoTe2", "host": "Si", "guest": "Hf", "share": 0.1, "nitrogen": 0}, "what": "one periodic stack of amorphous Si₀.₉Hf₀.₁O₂ and monolayer MoTe₂, with two interfaces", "formula": "Hf5Mo12H8O108Si47Te24", "method": "A stack is periodic, with one perfect trigonal prismatic sheet of 12 formula units between the two faces of a film of the insulator. The film was melted and quenched alone by the learned potential PET-MAD, with every mass set to 25 u, and four hydrogens on each face, which extra anions balance (two H₂O in an oxide). Restraints kept it within 21 Å, the anions apart, and each hydrogen on an anion near its face. That potential, with D3's dispersion, laid the sheet on the film and set the stack's height. Then r²SCAN+rVV10 relaxed its atoms for up to about eight steps at Γ, and r²SCAN at one other k-point lined up the sheet and the film's middle by the potentials at their atoms. The insulator's edges are medians over 6 cells of the glass alone, which PET-MAD quenched and r²SCAN relaxed. They are from PBE0 with 1/ε∞ of exact exchange, in one snapshot of PET-MAD's zero-point and 300 K vibrations. The sheet is cut from the 2H crystal, as r²SCAN+rVV10 relaxes that. Its edges are the free sheet's in HSE06, each moved as spin–orbit coupling moves r²SCAN's. The code is our DFT code, but for the crystal, the spin–orbit shifts and the glass's ε∞, which are VASP's.", "check_against_measurements": {"summary": "This method failed its check, against 20 barriers for holes by photoemission on MoS₂ and WS₂ of one or more layers. A change of insulator was 1.31 eV off (root mean square), where 0.5 was allowed and predicting no change gives 1.28. The values were 1.0 eV off, and the worst, one each of TiO₂ and ZnO, 2.5 eV. Three changes of channel on silica were 0.95 eV off, against 0.57. Six conduction edges by internal photoemission were from 0.4 eV too low to 1.4 eV too high. These figures are from before hydrogen was tethered to the anions in the melt. The channel's gap, which the barrier for electrons subtracts, is unchecked, as are the density, the permittivity and the bonds.", "properties": {}}, "caveats": ["The barriers rest on the dipoles of the film's faces, which the potential and the assumed amount of hydrogen set, and the standard errors leave that out. The potential feels no long-range field, and nothing keeps a film unpolarised. So a stack's barriers are for the film's middle, between faces whose own can differ by 2 eV. An insulator that is grown on a sheet may meet it quite differently, and its screening of the sheet's gap isn't included.", "A stack has a gap if r²SCAN gives it over 0.3 eV at its one k-point. The others are averaged in, and the mean is unsound if they are the majority.", "By our own rule, a cell is partly crystallised if its cations' strongest Bragg peak is over half a perfect crystal's. Glassy ones have 0.15 to 0.4 of it, and some lie between.", "The hybrid's gaps of these glasses can miss those of real films by about 2 eV either way. Silica's is 9.9 eV against a measured 8.9 (Afanas'ev and Stesmans, 2000).", "The quick quench leaves defects in some films, such as molecules of water, or silicon with under four anions."], "against_photoemission": "This very pair wasn't compared. In the check's SiO₂ on multilayer MoTe₂, the insulator's conduction edge over the channel's valence edge is 0.28 eV below one group's measured value. This design may miss by another amount.", "this_stack": {"electron_barrier_ev": 1.554, "hole_barrier_ev": 6.205, "r2scan_gap_at_one_k_point_ev": 1.53}, "mean_of_all_stacks": {"electron_barrier_ev": 2.294, "hole_barrier_ev": 5.465, "percent_with_a_gap": 100.0}, "partly_crystallised": false, "strongest_bragg_peak_of_the_cations": 0.293, "closest_pair_across_without_hydrogen": {"atoms": "Te–O", "angstrom": 3.09}, "hydrogens_on_no_anion": 0, "quench_ps": 13.8, "structure_from_learned_potential": {"lattice_angstrom": [[12.271, 0.0, 0.0], [-6.135, 10.627, 0.0], [0.0, 0.0, 28.486]], "sites_fractional": [["Mo", 0.1774, 0.6848, 0.056], ["Te", 0.845, 0.3512, 0.9934], ["Te", 0.8446, 0.3516, 0.1196], ["Mo", 0.3447, 0.0204, 0.0556], ["Te", 0.011, 0.6863, 0.9931], ["Te", 0.0122, 0.6854, 0.1194], ["Mo", 0.1779, 0.1854, 0.0566], ["Te", 0.8467, 0.8537, 0.9929], ["Te", 0.8445, 0.851, 0.1194], ["Mo", 0.3455, 0.5187, 0.0552], ["Te", 0.0114, 0.1848, 0.9935], ["Te", 0.0116, 0.1851, 0.1202], ["Mo", 0.5115, 0.8518, 0.0553], ["Te", 0.177, 0.517, 0.993], ["Te", 0.1797, 0.5194, 0.119], ["Mo", 0.5126, 0.3521, 0.0558], ["Te", 0.1779, 0.0197, 0.993], ["Te", 0.1788, 0.0193, 0.1197], ["Mo", 0.6799, 0.6852, 0.0553], ["Te", 0.3448, 0.3503, 0.9928], ["Te", 0.3463, 0.3536, 0.1186], ["Mo", 0.8457, 0.0189, 0.0569], ["Te", 0.5127, 0.685, 0.9923], ["Te", 0.513, 0.6852, 0.1176], ["Mo", 0.6778, 0.1852, 0.0564], ["Te", 0.3432, 0.8515, 0.993], ["Te", 0.3447, 0.8536, 0.1175], ["Mo", 0.8452, 0.5186, 0.0565], ["Te", 0.5122, 0.1852, 0.9927], ["Te", 0.5109, 0.1852, 0.1193], ["Mo", 0.0122, 0.8529, 0.0564], ["Te", 0.6794, 0.5178, 0.9925], ["Te", 0.6783, 0.5189, 0.1191], ["Mo", 0.0115, 0.3511, 0.0568], ["Te", 0.6806, 0.0193, 0.9935], ["Te", 0.6762, 0.0175, 0.119], ["Si", 0.6692, 0.32, 0.8494], ["O", 0.7029, 0.9891, 0.6214], ["O", 0.9531, 0.5587, 0.4152], ["Si", 0.6092, 0.0429, 0.8498], ["Si", 0.3167, 0.3652, 0.2484], ["O", 0.9052, 0.2207, 0.6104], ["Si", 0.1323, 0.8394, 0.6623], ["Si", 0.9273, 0.5701, 0.854], ["Hf", 0.2555, 0.541, 0.3014], ["O", 0.21, 0.3907, 0.6874], ["O", 0.8787, 0.8941, 0.6992], ["O", 0.4258, 0.9881, 0.7217], ["O", 0.8044, 0.0126, 0.2191], ["Si", 0.5828, 0.4989, 0.2839], ["Hf", 0.429, 0.6565, 0.7905], ["O", 0.4675, 0.8711, 0.6515], ["Si", 0.8009, 0.9598, 0.7192], ["Si", 0.0582, 0.2192, 0.8344], ["O", 0.2829, 0.8173, 0.4946], ["O", 0.9929, 0.1957, 0.3838], ["O", 0.077, 0.1178, 0.4526], ["O", 0.3963, 0.7779, 0.7594], ["O", 0.2883, 0.0153, 0.3563], ["Si", 0.4146, 0.9355, 0.4778], ["Si", 0.0143, 0.8284, 0.4901], ["Si", 0.7641, 0.223, 0.3246], ["Si", 0.5616, 0.3686, 0.382], ["O", 0.6105, 0.5488, 0.6012], ["O", 0.9148, 0.9387, 0.3955], ["O", 0.5788, 0.7383, 0.6304], ["O", 0.2658, 0.8824, 0.792], ["O", 0.0194, 0.1297, 0.8762], ["Si", 0.9211, 0.8943, 0.6446], ["O", 0.6113, 0.638, 0.2943], ["O", 0.0946, 0.4468, 0.4061], ["O", 0.83, 0.8479, 0.8451], ["O", 0.6045, 0.7641, 0.8127], ["O", 0.092, 0.3919, 0.3193], ["O", 0.2866, 0.1091, 0.4434], ["O", 0.1195, 0.8347, 0.7189], ["Si", 0.1544, 0.9026, 0.7696], ["Si", 0.9534, 0.8314, 0.8504], ["O", 0.4658, 0.4153, 0.2472], ["O", 0.6595, 0.1492, 0.3639], ["O", 0.0674, 0.6994, 0.6403], ["O", 0.4042, 0.6177, 0.3376], ["Si", 0.0229, 0.336, 0.3676], ["O", 0.2108, 0.0526, 0.7637], ["O", 0.2867, 0.596, 0.8338], ["O", 0.7563, 0.2947, 0.6432], ["Hf", 0.7509, 0.2058, 0.4269], ["Si", 0.4986, 0.3515, 0.8325], ["O", 0.2795, 0.9193, 0.647], ["O", 0.5181, 0.8915, 0.4733], ["O", 0.6834, 0.1966, 0.8488], ["O", 0.149, 0.5174, 0.7453], ["O", 0.397, 0.5211, 0.7476], ["O", 0.0376, 0.8359, 0.4338], ["O", 0.7998, 0.4396, 0.866], ["O", 0.2176, 0.2342, 0.2188], ["O", 0.408, 0.9902, 0.4266], ["O", 0.7626, 0.9126, 0.3046], ["O", 0.0295, 0.8495, 0.8016], ["Si", 0.616, 0.2433, 0.6237], ["Si", 0.1005, 0.6016, 0.6148], ["O", 0.4475, 0.4544, 0.6687], ["Si", 0.1314, 0.4641, 0.6925], ["O", 0.0565, 0.9051, 0.6414], ["O", 0.8718, 0.794, 0.5], ["O", 0.6408, 0.2307, 0.4708], ["O", 0.8375, 0.6827, 0.3865], ["O", 0.8791, 0.5458, 0.3266], ["O", 0.2504, 0.6889, 0.2783], ["O", 0.114, 0.9676, 0.5092], ["Si", 0.9517, 0.8276, 0.3889], ["Hf", 0.5814, 0.7731, 0.3241], ["O", 0.5006, 0.3124, 0.5075], ["O", 0.246, 0.2043, 0.52], ["O", 0.1105, 0.5737, 0.4813], ["O", 0.0428, 0.9283, 0.8902], ["O", 0.36, 0.9171, 0.2349], ["Si", 0.6684, 0.6998, 0.6017], ["O", 0.5065, 0.4889, 0.8358], ["O", 0.9972, 0.1073, 0.2742], ["O", 0.6638, 0.5839, 0.4854], ["O", 0.1756, 0.0488, 0.2811], ["O", 0.8123, 0.1474, 0.2935], ["Si", 0.0123, 0.4815, 0.4424], ["O", 0.1832, 0.572, 0.6519], ["Si", 0.6314, 0.8977, 0.4397], ["O", 0.5728, 0.3401, 0.6422], ["Si", 0.2564, 0.1959, 0.7751], ["O", 0.7418, 0.3168, 0.2914], ["O", 0.0414, 0.8628, 0.3427], ["O", 0.5906, 0.8461, 0.3874], ["O", 0.5495, 0.3122, 0.8802], ["Si", 0.3765, 0.3197, 0.5346], ["Si", 0.3416, 0.4126, 0.7085], ["O", 0.1375, 0.213, 0.791], ["O", 0.5082, 0.4237, 0.4227], ["Si", 0.1459, 0.1619, 0.2689], ["O", 0.4839, 0.2186, 0.3884], ["Si", 0.8513, 0.0842, 0.6339], ["O", 0.6128, 0.3511, 0.8011], ["O", 0.9073, 0.6866, 0.8674], ["Si", 0.8106, 0.4664, 0.2793], ["Si", 0.5544, 0.2024, 0.5152], ["Si", 0.1563, 0.696, 0.5141], ["O", 0.6692, 0.7432, 0.5485], ["O", 0.1353, 0.1015, 0.365], ["O", 0.4482, 0.054, 0.5148], ["O", 0.9179, 0.5047, 0.2393], ["O", 0.3575, 0.2496, 0.8179], ["Hf", 0.1123, 0.515, 0.8114], ["O", 0.6521, 0.8792, 0.7048], ["O", 0.5276, 0.0068, 0.8981], ["Si", 0.722, 0.7352, 0.4981], ["O", 0.1776, 0.6618, 0.5669], ["O", 0.6799, 0.8064, 0.4623], ["O", 0.9862, 0.5736, 0.8035], ["Si", 0.8414, 0.0384, 0.275], ["O", 0.5156, 0.9895, 0.8054], ["O", 0.5015, 0.8405, 0.2818], ["Si", 0.4219, 0.9707, 0.6653], ["O", 0.8583, 0.094, 0.6916], ["O", 0.704, 0.4971, 0.2614], ["Si", 0.3669, 0.0839, 0.4034], ["O", 0.5438, 0.4135, 0.3318], ["O", 0.7402, 0.0462, 0.4426], ["O", 0.7116, 0.4278, 0.3936], ["O", 0.6166, 0.2427, 0.5663], ["O", 0.0432, 0.7288, 0.5152], ["Si", 0.5973, 0.8688, 0.6516], ["O", 0.3864, 0.7347, 0.2022], ["O", 0.318, 0.2792, 0.7291], ["O", 0.8109, 0.9725, 0.7752], ["Si", 0.3999, 0.9083, 0.7697], ["Si", 0.1607, 0.0033, 0.3353], ["Si", 0.5091, 0.4205, 0.6265], ["Si", 0.0242, 0.0881, 0.3993], ["Si", 0.1803, 0.0968, 0.4799], ["O", 0.0334, 0.3332, 0.829], ["O", 0.9299, 0.0162, 0.618], ["O", 0.9815, 0.3718, 0.6833], ["O", 0.3963, 0.3328, 0.5896], ["Si", 0.3754, 0.7988, 0.2515], ["O", 0.8997, 0.3471, 0.4591], ["Si", 0.7367, 0.8913, 0.8217], ["O", 0.8777, 0.311, 0.364], ["O", 0.0437, 0.5638, 0.8829], ["O", 0.2452, 0.2926, 0.2981], ["O", 0.4172, 0.4495, 0.5058], ["O", 0.9718, 0.4684, 0.6032], ["O", 0.8109, 0.7655, 0.6214], ["Si", 0.8465, 0.5537, 0.3808], ["O", 0.7067, 0.9889, 0.851], ["Si", 0.9029, 0.3405, 0.6345], ["Si", 0.5351, 0.4574, 0.4765], ["O", 0.5175, 0.1043, 0.6417], ["O", 0.296, 0.4842, 0.2414], ["H", 0.359, 0.9719, 0.2588], ["H", 0.3661, 0.6483, 0.2067], ["H", 0.0005, 0.5719, 0.2477], ["H", 0.7172, 0.9498, 0.2152], ["H", 0.0411, 0.5423, 0.9156], ["H", 0.5879, 0.5572, 0.8451], ["H", 0.0418, 0.0087, 0.8886], ["H", 0.471, 0.9193, 0.9046]]}, "structure_after_r2scan": {"lattice_angstrom": [[12.271, 0.0, 0.0], [-6.135, 10.627, 0.0], [0.0, 0.0, 28.486]], "sites_fractional": [["Mo", 0.1953, 0.7172, 0.0542], ["Te", 0.8638, 0.3845, 0.9911], ["Te", 0.8626, 0.3846, 0.1171], ["Mo", 0.3634, 0.0544, 0.0534], ["Te", 0.03, 0.7191, 0.991], ["Te", 0.0298, 0.7187, 0.1172], ["Mo", 0.1961, 0.2191, 0.0544], ["Te", 0.8648, 0.887, 0.9906], ["Te", 0.8642, 0.8842, 0.1167], ["Mo", 0.3651, 0.5531, 0.0534], ["Te", 0.03, 0.2184, 0.9909], ["Te", 0.03, 0.2181, 0.1184], ["Mo", 0.5307, 0.8848, 0.0534], ["Te", 0.1957, 0.5502, 0.9913], ["Te", 0.1966, 0.5506, 0.1168], ["Mo", 0.5317, 0.3857, 0.0535], ["Te", 0.1972, 0.0546, 0.9904], ["Te", 0.1971, 0.0525, 0.1172], ["Mo", 0.6982, 0.7181, 0.0529], ["Te", 0.3636, 0.3848, 0.9907], ["Te", 0.3651, 0.3869, 0.1165], ["Mo", 0.8649, 0.0526, 0.0545], ["Te", 0.5314, 0.719, 0.9898], ["Te", 0.5336, 0.7192, 0.116], ["Mo", 0.6959, 0.2181, 0.054], ["Te", 0.361, 0.8837, 0.9918], ["Te", 0.3636, 0.8877, 0.1159], ["Mo", 0.8633, 0.5519, 0.0538], ["Te", 0.5309, 0.2187, 0.9905], ["Te", 0.5297, 0.2189, 0.1172], ["Mo", 0.0315, 0.8863, 0.0536], ["Te", 0.6976, 0.5512, 0.9898], ["Te", 0.6973, 0.5523, 0.1169], ["Mo", 0.0294, 0.3831, 0.0544], ["Te", 0.6995, 0.0526, 0.9912], ["Te", 0.6957, 0.0513, 0.1169], ["Si", 0.6597, 0.3158, 0.8452], ["O", 0.6963, 0.984, 0.6208], ["O", 0.9526, 0.5489, 0.4165], ["Si", 0.6025, 0.0405, 0.8484], ["Si", 0.3172, 0.3582, 0.2479], ["O", 0.8998, 0.2162, 0.6108], ["Si", 0.1262, 0.8348, 0.6621], ["Si", 0.9197, 0.5647, 0.8517], ["Hf", 0.2564, 0.5332, 0.3012], ["O", 0.2029, 0.3867, 0.6874], ["O", 0.8727, 0.8912, 0.6997], ["O", 0.4153, 0.9715, 0.7217], ["O", 0.8083, 0.0079, 0.2201], ["Si", 0.5838, 0.4899, 0.284], ["Hf", 0.4226, 0.6437, 0.7935], ["O", 0.4596, 0.8622, 0.6498], ["Si", 0.7926, 0.9551, 0.7195], ["Si", 0.0503, 0.2097, 0.8349], ["O", 0.2812, 0.8072, 0.496], ["O", 0.9895, 0.1854, 0.3854], ["O", 0.0737, 0.107, 0.4535], ["O", 0.3867, 0.7617, 0.7606], ["O", 0.2866, 0.0077, 0.3569], ["Si", 0.4121, 0.9257, 0.4784], ["Si", 0.0132, 0.8198, 0.4904], ["Si", 0.7641, 0.2136, 0.3258], ["Si", 0.5614, 0.3593, 0.3825], ["O", 0.6069, 0.5421, 0.6033], ["O", 0.9123, 0.9277, 0.3967], ["O", 0.5742, 0.7328, 0.6294], ["O", 0.2564, 0.8686, 0.792], ["O", 0.0095, 0.1182, 0.876], ["Si", 0.9155, 0.8903, 0.6454], ["O", 0.614, 0.6291, 0.2955], ["O", 0.0924, 0.4347, 0.4086], ["O", 0.8249, 0.8454, 0.8442], ["O", 0.5971, 0.7609, 0.8136], ["O", 0.094, 0.3835, 0.3213], ["O", 0.2849, 0.1003, 0.4443], ["O", 0.1145, 0.829, 0.7185], ["Si", 0.1485, 0.8946, 0.7698], ["Si", 0.9467, 0.8262, 0.8494], ["O", 0.4661, 0.4069, 0.2482], ["O", 0.6592, 0.1412, 0.3655], ["O", 0.0591, 0.6957, 0.6392], ["O", 0.4057, 0.6079, 0.3371], ["Si", 0.0227, 0.3266, 0.3688], ["O", 0.2105, 0.0459, 0.7645], ["O", 0.2812, 0.5874, 0.8363], ["O", 0.75, 0.2875, 0.6442], ["Hf", 0.7503, 0.1972, 0.4278], ["Si", 0.4896, 0.3499, 0.832], ["O", 0.273, 0.9127, 0.6462], ["O", 0.5159, 0.8823, 0.4737], ["O", 0.6747, 0.1932, 0.8415], ["O", 0.1425, 0.5083, 0.748], ["O", 0.3891, 0.5095, 0.749], ["O", 0.0386, 0.8284, 0.4343], ["O", 0.7913, 0.434, 0.8612], ["O", 0.2174, 0.2273, 0.219], ["O", 0.404, 0.9797, 0.4274], ["O", 0.7644, 0.9039, 0.3061], ["O", 0.0214, 0.8438, 0.7999], ["Si", 0.6091, 0.2351, 0.6251], ["Si", 0.094, 0.5964, 0.6163], ["O", 0.4382, 0.446, 0.6689], ["Si", 0.1242, 0.4592, 0.6949], ["O", 0.0514, 0.9025, 0.642], ["O", 0.8704, 0.7849, 0.5], ["O", 0.6392, 0.2199, 0.4724], ["O", 0.8372, 0.6729, 0.3882], ["O", 0.8756, 0.5347, 0.328], ["O", 0.2542, 0.6836, 0.2809], ["O", 0.1126, 0.9584, 0.5102], ["Si", 0.9511, 0.8182, 0.3894], ["Hf", 0.5823, 0.7639, 0.3239], ["O", 0.4983, 0.3034, 0.5076], ["O", 0.2441, 0.1959, 0.5204], ["O", 0.1084, 0.5637, 0.483], ["O", 0.0409, 0.9209, 0.8883], ["O", 0.3613, 0.9201, 0.2453], ["Si", 0.6647, 0.6929, 0.6023], ["O", 0.4963, 0.4871, 0.8378], ["O", 0.9979, 0.0998, 0.2761], ["O", 0.662, 0.5748, 0.4857], ["O", 0.1753, 0.0421, 0.2817], ["O", 0.8119, 0.137, 0.2958], ["Si", 0.0105, 0.471, 0.4439], ["O", 0.1744, 0.5698, 0.6552], ["Si", 0.6292, 0.8884, 0.4399], ["O", 0.5654, 0.3316, 0.6436], ["Si", 0.2466, 0.1875, 0.775], ["O", 0.7408, 0.3067, 0.293], ["O", 0.0402, 0.854, 0.3432], ["O", 0.5883, 0.8363, 0.3879], ["O", 0.5428, 0.3079, 0.8778], ["Si", 0.3744, 0.3121, 0.5344], ["Si", 0.3325, 0.404, 0.709], ["O", 0.1245, 0.199, 0.7904], ["O", 0.5061, 0.4151, 0.4225], ["Si", 0.1465, 0.1557, 0.2689], ["O", 0.4831, 0.2095, 0.3901], ["Si", 0.8443, 0.0789, 0.6339], ["O", 0.6004, 0.3501, 0.7983], ["O", 0.8984, 0.6802, 0.8647], ["Si", 0.8101, 0.4558, 0.28], ["Si", 0.551, 0.1924, 0.5161], ["Si", 0.1538, 0.6866, 0.5154], ["O", 0.6685, 0.7342, 0.5488], ["O", 0.1327, 0.0917, 0.3659], ["O", 0.4447, 0.0441, 0.5156], ["O", 0.9179, 0.485, 0.2417], ["O", 0.3481, 0.2503, 0.8172], ["Hf", 0.1065, 0.5085, 0.8147], ["O", 0.6448, 0.8735, 0.7038], ["O", 0.5246, 0.0185, 0.8963], ["Si", 0.7207, 0.7264, 0.4982], ["O", 0.1738, 0.6535, 0.5685], ["O", 0.6778, 0.7979, 0.463], ["O", 0.9843, 0.5704, 0.8021], ["Si", 0.8421, 0.0293, 0.2758], ["O", 0.507, 0.9765, 0.8048], ["O", 0.5047, 0.8331, 0.2825], ["Si", 0.414, 0.9607, 0.6654], ["O", 0.8498, 0.0888, 0.6915], ["O", 0.7055, 0.4886, 0.2619], ["Si", 0.3644, 0.0748, 0.4041], ["O", 0.5463, 0.4036, 0.3321], ["O", 0.7381, 0.037, 0.4432], ["O", 0.7106, 0.4175, 0.3959], ["O", 0.6094, 0.2333, 0.5677], ["O", 0.0409, 0.7194, 0.5157], ["Si", 0.5908, 0.8626, 0.6506], ["O", 0.3816, 0.7444, 0.2022], ["O", 0.3043, 0.2678, 0.7279], ["O", 0.8009, 0.9676, 0.7751], ["Si", 0.3907, 0.8928, 0.7702], ["Si", 0.159, 0.995, 0.3353], ["Si", 0.5031, 0.4132, 0.6275], ["Si", 0.0212, 0.0775, 0.3999], ["Si", 0.1778, 0.0875, 0.4805], ["O", 0.0308, 0.3274, 0.83], ["O", 0.9226, 0.0105, 0.618], ["O", 0.9747, 0.366, 0.6846], ["O", 0.394, 0.327, 0.5892], ["Si", 0.3761, 0.7976, 0.2543], ["O", 0.8969, 0.3379, 0.4612], ["Si", 0.7297, 0.8881, 0.8227], ["O", 0.8774, 0.3025, 0.3654], ["O", 0.0317, 0.5552, 0.8823], ["O", 0.2464, 0.286, 0.2983], ["O", 0.4153, 0.4412, 0.5054], ["O", 0.9659, 0.4629, 0.6046], ["O", 0.8066, 0.7599, 0.6226], ["Si", 0.8453, 0.5434, 0.3821], ["O", 0.7006, 0.9869, 0.8511], ["Si", 0.8971, 0.3349, 0.6357], ["Si", 0.5329, 0.4494, 0.4761], ["O", 0.5115, 0.0966, 0.6437], ["O", 0.2977, 0.478, 0.2415], ["H", 0.3889, 0.983, 0.2693], ["H", 0.3586, 0.6567, 0.2021], ["H", 0.9751, 0.5704, 0.2325], ["H", 0.7206, 0.9544, 0.2127], ["H", 0.0192, 0.5247, 0.9145], ["H", 0.5678, 0.5484, 0.8556], ["H", 0.0386, 0.0004, 0.8891], ["H", 0.4662, 0.9359, 0.9081]]}, "definitions": "The barrier for holes is the channel's valence edge less the insulator's, and that for electrons is the insulator's conduction edge less the channel's. By our own rule, the glass's valence edge passes over one filled level for every 20 anions, which in oxides usually puts it 0.2 to 0.7 eV under the highest, and with nitrogen can put it further. Its conduction edge passes over up to as many empty levels that are spread over fewer than ten atoms.", "run_times": ["r²SCAN and HSE06 on the channel in our DFT code, 2 runs (3 to 12 atoms): 17 to 235 s each on 16 vCPUs (AMD EPYC, Intel Xeon).", "melt, quench and vibrations of the glass with PET-MAD, 6 runs (114 atoms): 2,569 to 2,647 s each on 4 vCPUs (AMD EPYC).", "r²SCAN relaxation of the glass in our DFT code, 6 runs (114 atoms): 123 to 323 s each on 16 vCPUs (AMD EPYC, Intel Xeon).", "levels of the glass in our DFT code, once with HSE06 and twice with dielectric-dependent PBE0, 6 runs (114 atoms): 223 to 369 s each on 16 vCPUs (AMD EPYC, Intel Xeon).", "melt and quench of the film with PET-MAD, 16 runs (168 atoms): 1,228 to 3,355 s each on 4 vCPUs (AMD EPYC, Intel Xeon).", "relaxation of the sheet on the film with PET-MAD and D3, 16 runs (204 atoms): 530 to 1,029 s each on 4 vCPUs (AMD EPYC, Intel Xeon).", "r²SCAN+rVV10 relaxation of the stack in our DFT code, 16 runs (204 atoms): 97 to 325 s each on 16 vCPUs (AMD EPYC, Intel Xeon)."]}